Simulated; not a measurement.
{"formula": "Mg4P2O", "space_group": "I4/mmm", "property": "spin–orbit splittings at the band edges", "method": {"name": "r²SCAN with spin–orbit coupling", "program": "dft", "known_error": "In our tests on 11 semiconductors with no atom heavier than tellurium, r²SCAN's split-off energies were typically 5% under the measured ones (in Carrier and Wei, arXiv:cond-mat/0403409), while its gaps are usually too narrow, and its spin splittings have had only one test against measurement (Sakano et al., arXiv:1205.3005)."}, "notes": ["The bands, and so the gap, were made self-consistent with spin–orbit coupling, with no atom moved.", "The crystal has an inversion, which with time reversal keeps every level twofold, so no band's spins are split.", "Coordinates of k are in the reciprocal axes of the conventional cell.", "The remaining notes are on the crystal's structure and ground state.", "The gap in r²SCAN is typically 20 to 30% too narrow, by our tests."], "structure": {"cell": {"a": 4.018, "c": 13.427}, "sites": [["Mg", "4c", 0, 0.5, 0], ["Mg", "4e", 0, 0, 0.171], ["P", "4e", 0, 0, 0.3614], ["O", "2a", 0, 0, 0]], "relaxed_in": "r²SCAN", "starting_structure": "a guess, made by putting other elements into another crystal's structure, and relaxing or resizing it with learned potentials"}, "values": {"r²SCAN_gap_without_the_coupling_eV": 1.98, "r²SCAN_gap_with_the_coupling_eV": 1.98, "valence_top_at": "Γ", "conduction_bottom_at": "zone-boundary point k = (0.5, 0.5, 0)", "valence_spin_splitting_meV": 0, "valence_spin_splitting_coefficient_α_eV_Å": 0, "conduction_spin_splitting_meV": 0, "conduction_spin_splitting_coefficient_α_eV_Å": 0}, "ground_state": {"method": "r²SCAN", "program": "dft", "energy_above_hull_meV_per_atom": 94, "magnetic_order": "none"}, "notes_on_the_results": {"notes": ["Without the coupling, the valence edge at Γ has three levels within 129 meV. With it, the second pair of levels there lies 117 meV lower than the first, and the third 154 meV lower. The closest fit to one threefold level has a split-off energy of 51 meV. That doesn't count as a value, since unrelated levels can fit an energy so far under their spread by chance.", "Without the coupling, the conduction edge isn't a threefold level that lies clear of the other bands, so it gets no split-off energy."]}, "run_times": {"this_property": ["r²SCAN+SOC single point with band energies (7 atoms, 100 k-points, with a search for the band edges over many further k-points): 5 s on 16 vCPUs (AMD EPYC)."]}}